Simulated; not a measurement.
{"formula": "LiAlSbS4", "space_group": "Imma", "property": "relaxed structure and formation energy", "method": {"name": "r²SCAN", "program": "dft", "known_error": "On compounds other than oxides and halides in our tests, it missed measured formation enthalpies by 0.06 eV per atom and volumes by 1.6% on average. Its competing phases and elements may have used any of our builds. Put on one zero, their energies agreed within 0.13 meV per atom in nine of ten, but about one magnetic run in fifty ended in another state."}, "notes": ["A learned potential took the relaxation's first steps, and DFT finished it. No distortion of lower symmetry was looked for, except any that an order of spins or orbitals brings, so the crystal may be unstable against one.", "The values with spin–orbit coupling rest on a further run, with no atom moved. All the others leave it out.", "The hull is built from a list of measured and predicted phases of these elements, in the same method. Most of those were relaxed by a learned potential and then loosely by DFT, which in a few left the potential's cell as it was.", "The states at the Fermi level are averaged over about 0.1 eV.", "A label such as S1 counts that element's sites, in the structure's order.", "The formation energy is relative to bcc Li, fcc Al, rhombohedral Sb and orthorhombic S₈.", "Our list of phases has no other structure of this formula, so none was compared."], "structure": {"cell": {"a": 7.185, "b": 7.493, "c": 10.506}, "sites": [["Li", "4e", 0, 0.25, 0.6381], ["Al", "4c", 0.25, 0.25, 0.25], ["Sb", "4a", 0, 0, 0], ["S", "8h", 0, 0.0299, 0.2482], ["S", "8i", 0.2438, 0.25, 0.4813]], "relaxed_in": "r²SCAN", "before_relaxation": {"source": "a calculated one from the Alexandria database", "space_group": "Imma", "cell": {"a": 7.22, "b": 7.541, "c": 10.587}, "sites": [["Li", "4e", 0, 0.25, 0.6378], ["Al", "4c", 0.25, 0.25, 0.25], ["Sb", "4a", 0, 0, 0], ["S", "8h", 0, 0.0303, 0.2483], ["S", "8i", 0.2429, 0.25, 0.4801]]}}, "values": {"formation_energy_eV_per_atom": -0.882, "energy_above_hull_meV_per_atom": 70, "cohesive_energy_eV_per_atom": 3.67, "band_gap_eV": 0.0, "states_at_fermi_level_per_eV_per_atom": 0.24, "unenhanced_sommerfeld_coefficient_mJ_per_K2_per_mol_of_atoms": 0.57, "density_g_per_cm3": 3.33, "volume_Å3_per_atom": 20.2, "magnetic_order": "none", "formation_energy_with_spin_orbit_eV_per_atom": -0.878, "band_gap_with_spin_orbit_eV": 0.0, "states_at_fermi_level_with_spin_orbit_per_eV_per_atom": 0.24, "dimensions_of_bonding": 3, "is_polar": false, "nearest_neighbours_Å": {"Li–S": 2.4, "Al–S": 2.43, "Sb–S": 2.62}, "neighbours": {"Li": "4 S (2 at 2.40 and 2 at 2.41 Å) [LiS₄ tetrahedron, angles 94 to 121°]", "Al": "6 S (2 at 2.43 and 4 at 2.44 Å) [AlS₆ octahedron, angles 85 to 95°]", "Sb": "6 S (2 at 2.62 and 4 at 2.63 Å) [SbS₆ octahedron, angles 82 to 98°]", "S1": "1 Li at 2.41 Å, 2 Al at 2.44 Å and 1 Sb at 2.62 Å", "S2": "1 Li at 2.40 Å, 1 Al at 2.43 Å and 2 Sb at 2.63 Å"}, "shortest_distances_of_other_pairs_Å": {"Al–Al": 3.59, "Al–Sb": 3.69, "Sb–Sb": 3.75}, "lowest_mixture_of_other_formulas": [{"formula": "LiAlS2", "space_group": "Pna2_1", "share_of_atoms": 0.571, "formation_energy_eV_per_atom": -1.475, "structure_is_from": "the Materials Project"}, {"formula": "Sb2S3", "space_group": "Pnma", "share_of_atoms": 0.357, "formation_energy_eV_per_atom": -0.304, "structure_is_from": "the Materials Project"}, {"formula": "S", "share_of_atoms": 0.071}], "energy_above_that_mixture_meV_per_atom": 70}, "notes_on_the_results": {"notes": ["Through its 4 S, Li shares corners with 6 Al and 6 Sb. Through its 6 S, Al shares edges with 2 Al and 4 Sb, and corners with 6 Li. Through its 6 S, Sb shares edges with 4 Al and 2 Sb, and corners with 6 Li.", "No lower state came from starting with parallel or opposed spins.", "Its electrons could fill whole bands, but these overlap the next by at least 1.70 eV."]}, "run_times": {"relaxation_and_ground_state": ["The learned potential PET-MAD, first guess at the structure, which DFT may not use (14 atoms): 11 s on 4 vCPUs (AMD EPYC).", "r²SCAN single point, 3 runs (14 atoms): from 12 s (128 k-points, light settings) to 21 s (45 k-points, spin-polarised) on 4 vCPUs (Intel Xeon), summing to 48 s.", "r²SCAN single point, 8 runs: from 6 s (14 atoms, 5×5×5 k-mesh, spin-polarised, light settings) to 24 s (28 atoms, 64 k-points, spin-polarised, light settings) on 16 vCPUs (Intel Xeon), summing to 1.9 min.", "r²SCAN relaxation (14 atoms, 144 k-points, 5 steps): 13 s on 16 vCPUs (Intel Xeon).", "r²SCAN single point with band energies (14 atoms, 192 k-points, bands at 153 k-points): 16 s on 16 vCPUs (Intel Xeon).", "r²SCAN single point with density of states (14 atoms, 4×4×4 k-mesh, 8×8×8 k-mesh for the density of states): 14 s on 16 vCPUs (Intel Xeon).", "r²SCAN+SOC single point with density of states (14 atoms, 4×4×4 k-mesh, 8×8×8 k-mesh for the density of states): 56 s on 16 vCPUs (Intel Xeon).", "Together these used 62 vCPU-minutes."]}}